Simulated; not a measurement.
{"step": "HCl* → Cl* + H*", "covered_by": "Cl*, 10 in the cell, or 8.9 a nm²", "face": "Mo(110)", "about": "Part of a network of reactions for the thermal atomic layer deposition of Mo on itself. The slab was cut from the crystal at rev-vdW-DF2's lattice (a = 3.149 Å), and is 6.7 Å thick, with its lowest 50% of atoms held. In rev-vdW-DF2's tests of this slab with Cl, CO and an adatom, a finer k-mesh than the energies' moved an energy of adsorption by up to 0.03 eV (1.5%), a wider cell (where the site was the same) by 0.02 eV (0.8%), and more held layers by 0.02 eV (0.9%), where the percentages are of those energies' mean size. ", "method": "Plane-wave PAW DFT in our DFT code. rev-vdW-DF2 made the structures and vibrations, from starts that learned potentials proposed, and r²SCAN+rVV10, optB88-vdW and RPBE are single points on those structures. optB88-vdW is close kin to rev-vdW-DF2, so their agreement shows little. RPBE has no dispersion, so it binds large fragments too weakly, to the slab and to each other. A star marks what is adsorbed. Energies are electronic, with no zero-point energy unless they say so. PET-MAD ran with D3 dispersion. The slab is Mo64, with its lowest 32 atoms held, in a cell of 1.12 nm² by 25 Å, with a dipole correction. Its k-mesh is 2×2 shifted for structures and 3×3 for energies, which are extrapolated from a Gaussian smearing of 0.2 eV. Each energy had a search for lower electronic states. rev-vdW-DF2's also tested for a magnet, and the other methods have spin only where it found one. In a bond or a structure the slab's atoms are marked (s) and the layer's (l), and z is from the slab's highest atom under the layer alone. Atoms count as bonded within 1.22 times the sum of their covalent radii plus 0.1 Å, and hollows of different stacking aren't told apart. Wavenumbers are with the slab held still, so by the reduced mass the stretch of a bond to one of its atoms is too low, by up to about half where that atom is much the lighter. The layer is held still too, so the stretch of a heavy atom's bond to one of its light atoms can be several times too low. The layer's copies are spectators, and whatever the equation names is added to them. Every structure has that same count, which stay whole on the slab but are arranged anew, and its energy is taken against the layer alone, as its own search arranged it, which needn't be the lowest way. What is added can squeeze the spectators into the rest of a small cell, which can cost more than on a wide face at this coverage. Only a metal atom that is added, bare or in a complex, may bond to spectators, and not if one of its ligands is their like. Any other bond to one counts as another species, and so as another step. Whether such a layer would form, or last at a process's temperature, isn't tested here. Each reactant and product is at its lowest found, in a cell of its own with the whole layer.", "the_layer_alone_in_rev-vdW-DF2": {"copies_by_their_bonds": {"Cl to 3 Mo": 10}}, "search": "The learned potential PET-MAD began 18 scans and 40 guesses with the bonds half made, tried tops in 112 further arrangements of the spectators, and refined the lowest. DFT tried 3 of its lowest paths, and a lower one may exist. Moves between sites, of the spectators too, are taken to be faster than the step.", "known_errors": ["Against 15 barriers of small molecules on Ru, Rh, Ir and NiAl, derived from measurements (three are those of functionals that match molecular beams, one of them RPBE), the mean absolute error was 0.41 eV (46% of the mean size) in rev-vdW-DF2, 0.50 (55%) in r²SCAN+rVV10, 0.35 (39%) in optB88-vdW and 0.16 (18%) in RPBE. On average rev-vdW-DF2 put the 7 from the gas 0.56 eV (77%) too low, the 5 splittings on the surface 0.29 eV (31%) too low and the 3 recombinations 0.28 eV (22%) too high. In rev-vdW-DF2, 29 differences between them of over 0.2 eV (0.87 on average) were 58% off, and 86% had the right sign. So rev-vdW-DF2 missed our pass mark (0.2 eV and 25%, with differences under 50% off and 85% right in sign). RPBE met it. Trends between faces are barely tested. No measured case had a halogen, a precursor or a large ligand, or was on Mo or a silicide.", "That check is of clean faces. Among spectators only two values were checked, water's binding among O on Ru and CO's barrier to burning among O on Rh (with 0.44 of a layer, against the measured 0.5), and the mean absolute error was 0.18 eV (20% of the mean size) in rev-vdW-DF2, 0.33 (37%) in r²SCAN+rVV10, 0.18 (21%) in optB88-vdW and 0.27 (30%) in RPBE. These are too few for a pass.", "A lower arrangement may exist. A fragment that is no step's reactant has seldom had such a start.", "Of 161 random states and tops on covered faces, a search twice as long from another seed found one lower by over 0.1 eV for 29 (18%), by 1.12 eV at most, and only a higher one for 25. It found one for 1 of the 2 that had none.", "In 14 random cases with no spin in the narrower cells, VASP's r²SCAN+rVV10 gave the saddles' heights over their two ends within 0.008 eV of this program's on average (1.0% of their mean size), and 0.04 eV at worst."], "outcome": "The top is a saddle that was converged on DFT's forces, with a negative curvature along its mode. DFT relaxations from its two sides gave the structures before and after it. Those could stop at 0.05 eV/Å, so either may be a shelf and no true minimum.", "top_above_the_reactants_eV": {"covered": {"rev-vdW-DF2": 0.75, "r²SCAN+rVV10": 0.67, "optB88-vdW": 0.85, "RPBE": 1.34, "range": "0.67 eV, 74% of their mean size (0.18 eV without RPBE)"}}, "top_above_the_free_molecule_eV": {"covered": {"rev-vdW-DF2": 0.56, "r²SCAN+rVV10": 0.45, "optB88-vdW": 0.61, "RPBE": 1.41, "range": "0.96 eV, 127% of their mean size (0.16 eV without RPBE)", "signs": "agree"}}, "top_above_the_products_eV": {"covered": {"rev-vdW-DF2": 1.39, "r²SCAN+rVV10": 1.6, "optB88-vdW": 1.33, "RPBE": 1.07, "range": "0.53 eV, 39% of their mean size (0.27 eV without RPBE)"}}, "reaction_energy_eV": {"covered": {"rev-vdW-DF2": -0.64, "r²SCAN+rVV10": -0.94, "optB88-vdW": -0.49, "RPBE": 0.27, "range": "1.21 eV, 207% of their mean size (0.45 eV without RPBE)", "signs": "differ, but only by RPBE's"}, "clean": {"rev-vdW-DF2": -2.49, "r²SCAN+rVV10": -2.68, "optB88-vdW": -2.47, "RPBE": -2.27}}, "rates": {"about": "By transition-state theory, at kT/h over the highest in free energy of the top and the two sides, with no tunnelling, diffusion or count of equivalent paths. Where two fragments meet, a constant is per site, and is to be multiplied by both coverages. The adsorbate's atoms vibrate harmonically on a rigid slab, with imaginary modes and those under 50 cm⁻¹ raised to that, which understates the entropy of what is loosely bound. They leave out the layer's own vibrations and the entropy of its arrangements.", "°C": [200, 300, 400], "forward": {"rev-vdW-DF2_zero_point_change_to_the_top_eV": -0.11, "rev-vdW-DF2_prefactor_over_the_top_at_300_°C_per_s": "4.0e+11", "log10_rate_constant_per_s": {"rev-vdW-DF2": [4.8, 6.0, 6.8], "r²SCAN+rVV10": [5.6, 6.7, 7.4], "optB88-vdW": [3.7, 5.1, 6.1], "RPBE": [-1.5, 0.8, 2.4], "range": [7.1, 5.9, 5.0], "range_without_RPBE": [1.9, 1.6, 1.3]}}, "backward": {"rev-vdW-DF2_zero_point_change_to_the_top_eV": -0.13, "rev-vdW-DF2_prefactor_over_the_top_at_300_°C_per_s": "5.7e+13", "log10_rate_constant_per_s": {"rev-vdW-DF2": [0.2, 2.6, 4.4], "r²SCAN+rVV10": [-2.1, 0.8, 2.8], "optB88-vdW": [0.8, 3.2, 4.9], "RPBE": [3.6, 5.5, 6.8], "range": [5.7, 4.7, 4.0], "range_without_RPBE": [2.9, 2.4, 2.1]}}, "from_the_gas": {"about": "Of an ideal gas that is trapped at every collision, and then either leaves or takes this step, on 15 sites a nm². It assumes a free way to where the path begins, which may be a ready hole in the layer, so the real chance may be orders of magnitude lower.", "collisions_per_site_and_s_at_10_Pa": [13000.0, 12000.0, 11000.0], "log10_chance_per_collision_if_the_way_in_is_free": {"rev-vdW-DF2": [-7.4, -6.4, -5.7], "r²SCAN+rVV10": [-6.3, -5.5, -4.9], "optB88-vdW": [-7.9, -6.8, -6.0], "RPBE": [-16.5, -13.9, -12.1], "range": [10.2, 8.4, 7.2], "range_without_RPBE": [1.6, 1.3, 1.1]}}}, "in_rev-vdW-DF2": {"apart": {"HCl*": "it lies clear of the slab", "Cl*": "Cl to 3 Mo", "H*": "H to 3 Mo"}, "along_the_path": {"before": {"eV_against_the_top_on_the_structures_mesh": -0.31, "parting_Cl1–H2_Å": 1.32, "bonded": "it lies clear of the slab"}, "top": {"eV_against_the_top_on_the_structures_mesh": 0.0, "parting_Cl1–H2_Å": 1.72, "bonded": "H to 1 Mo"}, "after": {"eV_against_the_top_on_the_structures_mesh": -0.72, "parting_Cl1–H2_Å": 2.2, "bonded": "Cl to 2 Mo; H to 3 Mo"}}, "at_the_top": {"bonds_to_the_slab_Å": {"H2–Mo(s)": [2.17]}, "bader_charge_e": -0.59, "bader_charges_e": {"Cl1": -0.49, "H2": -0.09}, "work_function_eV": {"the_layer_alone": 4.63, "with_it": 5.12}, "wavenumbers_cm-1": "770i 80 113 155 523 701", "to_the_nearest_spectators_Å": ["Cl1–Cl(l) 3.27", "Cl1–Cl(l) 3.30", "Cl1–Cl(l) 3.42"], "structure_Å": "Cl1 0.00 0.00 2.84; H2 -0.24 0.13 1.14; Mo(s) -0.81 -1.33 -0.35; Cl(l) -1.87 -2.41 1.67; Cl(l) 1.71 2.54 1.63; Cl(l) -1.43 2.88 1.70"}}, "notes": ["On the clean face's lowest proposed path DFT found no saddle, as it only falls towards the products, so there is no top to compare.", "HCl* is bound differently on the clean face (Cl to 1 Mo), so the two faces' values are of unlike states."], "doubts": ["Some of these results are doubtful; see the notes after them."], "notes_on_the_results": {"doubts": ["In rev-vdW-DF2 4 of 5 starts of HCl* on the clean face didn't stay as they were. The lowest of those became Cl* + H*, 2.54 eV below the given state, which may be short-lived."]}, "run_times": ["a search for a fragment's layers with the learned potential PET-MAD (80 atoms): 1,005 s on 16 vCPUs (AMD EPYC).", "anneals by molecular dynamics, and relaxations with a learned potential, and not DFT (74 atoms): 76 s on one shared H100.", "relaxations with a learned potential, and not DFT (74 atoms): 2 s on one shared H100.", "rev-vdW-DF2 relaxation of a slab in our DFT code, 5 runs (74 atoms): 46 to 106 s each on 16 vCPUs (AMD EPYC).", "rev-vdW-DF2 single point on a slab in our DFT code, with a search for lower electronic states, 4 runs (74 to 76 atoms): 24 to 526 s each on 16 vCPUs (AMD EPYC).", "a search for a fragment's poses with the learned potential PET-MAD (66 atoms): 84 s on 16 vCPUs (AMD EPYC).", "a search for a step's saddles with the learned potential PET-MAD, 2 runs (66 to 76 atoms): 232 to 1,105 s each on 16 vCPUs (AMD EPYC).", "a search for a fragment's poses among spectators with the learned potential PET-MAD (76 atoms): 224 s on 16 vCPUs (AMD EPYC).", "rev-vdW-DF2 search for a saddle and its ends in our DFT code, with the learned potential PET-MAD choosing the steps (76 atoms): 682 s on 16 vCPUs (AMD EPYC).", "r²SCAN+rVV10 single point on a slab in our DFT code, with a search for lower electronic states, 2 runs (74 to 76 atoms): 152 to 166 s each on 16 vCPUs (AMD EPYC).", "optB88-vdW single point on a slab in our DFT code, with a search for lower electronic states, 2 runs (74 to 76 atoms): 42 s each on 16 vCPUs (AMD EPYC).", "RPBE single point on a slab in our DFT code, with a search for lower electronic states, 2 runs (74 to 76 atoms): 34 to 41 s each on 16 vCPUs (AMD EPYC).", "rev-vdW-DF2 force constants of an adsorbate by finite differences in our DFT code (76 atoms): 217 s on 16 vCPUs (AMD EPYC)."]}